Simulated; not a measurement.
{"formula": "Sr2BiIrO6", "space_group": "P2_1/c", "property": "Mössbauer parameters", "of": {"nucleus": "193Ir"}, "method": {"name": "r²SCAN", "program": "dft", "known_error": "These runs use the DFT code's usual PAW data, as the ground state did."}, "notes": ["The hyperfine field rests on the calculated magnetic order, leaves out its orbital and dipolar parts, which can be as large, and isn't given as a value. It has hardly been tested at this nucleus, and may be several times off.", "Spin–orbit coupling is left out, which can move the gradients at and beside Bi and Ir. In our tests it moved some heavy elements' by next to nothing, and Bi's in Bi₂Se₃ by over half.", "The gradients are those of the magnetic state, whose order, uneven filling of the orbitals or slight distortion can give a site a gradient or an asymmetry that the structure's symmetry forbids.", "The gradient at Ir depends on how its open d shell is filled, which spin–orbit coupling, left out here, can change. In our tests on four salts of Fe with nearly degenerate d orbitals, the splittings were mostly 1.6 to 3 times too large.", "The remaining notes are on the crystal's structure and ground state.", "Without a U, r²SCAN can turn an insulating oxide or halide with moments into a metal.", "The magnetic orders were compared without spin–orbit coupling, which is strong on Ir, and can change which is lowest.", "r²SCAN can give a metal moments that are too large, or that the real one lacks, and can choose the wrong order."], "values": {"sites": {"Ir": {"isomer_shift_mm_per_s": -0.32, "quadrupole_splitting_mm_per_s": 3.09, "Vzz_1e21_V_per_m2": 19.4, "asymmetry": 0.46, "Vzz_axis": "at 18° to its shortest bond (to O)", "contact_hyperfine_field_T": null}}}, "structure": {"cell": {"a": 5.813, "b": 5.984, "c": 10.007, "beta": 124.82}, "sites": [["Sr", "4e", 0.2664, 0.049, 0.7507], ["Bi", "2a", 0, 0, 0], ["Ir", "2d", 0.5, 0, 0.5], ["O", "4e", 0.1802, 0.0317, 0.2744], ["O", "4e", 0.2718, 0.6913, 0.0459], ["O", "4e", 0.3683, 0.2262, 0.0547]], "relaxed_in": "r²SCAN", "starting_structure": "a calculated one from the Alexandria database"}, "ground_state": {"method": "r²SCAN", "program": "dft", "energy_above_hull_meV_per_atom": 42, "magnetic_order": "antiferromagnetic"}, "notes_on_the_results": {"notes": ["The parameters are for atoms at rest. Velocities are for the γ ray of 73 keV. The splitting has the sign of eQVzz, for the ground level's tabulated quadrupole moment Q of +751 mb (Stone, IAEA, INDC(NDS)-0833, 2021).", "At Ir the calculation gives a contact hyperfine field of size 55.7 T.", "By Löwdin's projections in the DFT code, Ir's d orbitals hold 6.78 electrons, and dxy + dx²−y² − (dxz + dyz)/2 − dz² is +0.36, with z along the axis of Vzz. These counts move charge from anions to cations, so they compare only between sites with like neighbours, and to about 0.03 electron. A positive imbalance makes Vzz more positive, but uneven p orbitals, which aren't counted, often outweigh it.", "The isomer shift is against Ir metal, from the density at the nucleus by a straight line that is fitted to the measured shifts of 7 sites. So few sites make the known error itself unsure, and five of them are complex ions, which we calculated in salts of our own choice."]}, "run_times": {"this_property": ["r²SCAN single point with electric field gradients (20 atoms, 672 k-points, spin-polarised): 5.3 min on 16 vCPUs (Intel Xeon).", "r²SCAN single point with electric field gradients on a coarser k-mesh as a check (20 atoms, 300 k-points, spin-polarised): 89 s on 16 vCPUs (Intel Xeon).", "r²SCAN single point (20 atoms, 300 k-points, spin-polarised): 2.0 min on 16 vCPUs (AMD EPYC).", "Together these used 2.3 vCPU-hours."]}}